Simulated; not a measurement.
{"material": "amorphous Ti₀.₆Nd₀.₄O₁.₈ on InGaP₂", "family": "amorphous insulators on silicon, germanium and other cubic channels", "design": {"channel": "InGaP2", "host": "Ti", "guest": "Nd", "share": 0.4, "nitrogen": 0}, "what": "one periodic stack of amorphous Ti₀.₆Nd₀.₄O₁.₈ and InGaP₂(001), with two interfaces", "formula": "Ga24In24Nd18Ti27O93P40", "method": "A stack is periodic, with two abrupt interfaces on InGaP₂(001), and has no native oxide, interlayer, hydrogen or fixed charge. Both of the channel's faces end in Ga and In. The insulator has just enough extra anions to take the electrons of the faces' cut bonds. The channel is an unstrained, ordered cell of eight atoms, and not a random alloy. The insulator was melted and quenched between the faces by the learned potential PET-MAD, with every mass set to 25 u, under restraints that keep the channel whole, its back bonds free of anions, the anions apart and the film unpolarised. Then r²SCAN relaxed it for up to about eight steps at one k-point, with the channel's inner planes held, and lined up the two sides by the potentials at their atoms. The insulator's edges are medians over 6 cells of the glass alone, which PET-MAD quenched and r²SCAN relaxed. They are from PBE0 with 1/ε∞ of exact exchange, in one snapshot of PET-MAD's zero-point and 300 K vibrations. The channel's edges are HSE06's at r²SCAN's lattice, with the valence edge raised as spin–orbit coupling raises r²SCAN's. The code is our DFT code, but for the channel's lattice and spin–orbit shift and the glass's ε∞, which are VASP's.", "check_against_measurements": {"summary": "This method failed its check, against internal photoemission from one group on 12 channels and photoemission from seven groups on silicon. Between channels, a change in the insulator's conduction edge over the channel's valence edge was 0.68 eV off (root mean square), where 0.5 was allowed and predicting no change gives 0.70. A change of insulator was 0.69 eV off for electrons, against 0.64, and 0.87 for holes, against 0.92. Without silica, both were about twice as far off as predicting no change. Against internal photoemission, the conduction edges of insulators other than silica lay 0.5 eV too low on silicon, on average, and 0.5 eV too high on germanium. Barriers for holes were 0.7 eV too high on average, and Al₂O₃'s and HfO₂'s on silicon 0.9 to 2.3 eV too high. Nine of the alloy channels weren't compared, SiGe among them. The channel's gap, which the barrier for electrons subtracts, is unchecked, as are the density, the permittivity and the bonds.", "properties": {}}, "known_limit": "Where our DFT code holds a lanthanide's 4f shell in the core, it uses pslibrary's PAW files with an added f projector. That projector was set by agreement with VASP, so a repeat in VASP isn't wholly independent.", "caveats": ["The potential feels no long-range field, and it sets where the ions near the interface end up, and so the interface's dipole. Melting eight pairs again in r²SCAN moved their mean barriers by up to 0.7 eV, and the standard errors leave that out.", "A stack has a gap if r²SCAN gives it over 0.3 eV at its one k-point. The others are averaged in, and the mean is unsound if they are the majority.", "The learned potential treated Nd as La. DFT has Nd with its 4f shell in the core, so the edges leave out any 4f levels.", "By our own rule, a cell is partly crystallised if its cations' strongest Bragg peak is over half a perfect crystal's. Glassy ones have 0.15 to 0.4 of it, and some lie between.", "The hybrid's gaps of these glasses can miss those of real films by about 2 eV either way. Silica's is 9.9 eV against a measured 8.9 (Afanas'ev and Stesmans, 2000)."], "this_stack": {"electron_barrier_ev": 0.847, "hole_barrier_ev": 2.45, "r2scan_gap_at_one_k_point_ev": 1.66}, "mean_of_all_stacks": {"electron_barrier_ev": 1.099, "hole_barrier_ev": 2.197, "percent_with_a_gap": 100.0}, "partly_crystallised": false, "strongest_bragg_peak_of_the_cations": 0.193, "mean_atom_of_the_channel_faces": {"bonds_to_insulator_anions": 2.188, "bonds_to_insulator_cations": 0.188, "bonds_along_the_face": 0.0, "share_with_under_four_bonds": 0.0}, "largest_force_left_ev_angstrom": 0.358, "quench_ps": 13.8, "structure_from_learned_potential": {"lattice_angstrom": [[11.355, 0.0, 0.0], [0.0, 11.355, 0.0], [0.0, 0.0, 31.309]], "sites_fractional": [["Ga", 0.9784, 0.9859, 0.4548], ["In", 0.2806, 0.2922, 0.4481], ["Ga", 0.9996, 0.4981, 0.4479], ["In", 0.2223, 0.7254, 0.4625], ["Ga", 0.467, 0.0139, 0.4578], ["In", 0.7812, 0.2826, 0.454], ["Ga", 0.5094, 0.5168, 0.4469], ["In", 0.7541, 0.7643, 0.4615], ["P", 0.1172, 0.3763, 0.404], ["P", 0.3896, 0.1393, 0.4065], ["P", 0.1135, 0.8696, 0.4131], ["P", 0.3788, 0.6376, 0.4093], ["P", 0.6241, 0.3781, 0.4084], ["P", 0.8856, 0.1273, 0.4088], ["P", 0.6025, 0.8761, 0.4141], ["P", 0.8813, 0.635, 0.4103], ["Ga", 0.0009, 0.246, 0.362], ["In", 0.2482, 0.9989, 0.3652], ["Ga", 0.0003, 0.7509, 0.3638], ["In", 0.254, 0.5063, 0.3616], ["Ga", 0.5094, 0.2554, 0.3614], ["In", 0.7435, 0.9973, 0.3659], ["Ga", 0.5019, 0.7545, 0.3639], ["In", 0.7555, 0.5071, 0.3625], ["P", 0.1144, 0.125, 0.3173], ["P", 0.3856, 0.375, 0.3173], ["P", 0.1144, 0.625, 0.3173], ["P", 0.3856, 0.875, 0.3173], ["P", 0.6144, 0.125, 0.3173], ["P", 0.8856, 0.375, 0.3173], ["P", 0.6144, 0.625, 0.3173], ["P", 0.8856, 0.875, 0.3173], ["Ga", 0.0, 0.0, 0.272], ["In", 0.25, 0.25, 0.272], ["Ga", 0.0, 0.5, 0.272], ["In", 0.25, 0.75, 0.272], ["Ga", 0.5, 0.0, 0.272], ["In", 0.75, 0.25, 0.272], ["Ga", 0.5, 0.5, 0.272], ["In", 0.75, 0.75, 0.272], ["P", 0.1144, 0.375, 0.2267], ["P", 0.3856, 0.125, 0.2267], ["P", 0.1144, 0.875, 0.2267], ["P", 0.3856, 0.625, 0.2267], ["P", 0.6144, 0.375, 0.2267], ["P", 0.8856, 0.125, 0.2267], ["P", 0.6144, 0.875, 0.2267], ["P", 0.8856, 0.625, 0.2267], ["Ga", 0.0, 0.25, 0.1813], ["In", 0.25, 0.0, 0.1813], ["Ga", 0.0, 0.75, 0.1813], ["In", 0.25, 0.5, 0.1813], ["Ga", 0.5, 0.25, 0.1813], ["In", 0.75, 0.0, 0.1813], ["Ga", 0.5, 0.75, 0.1813], ["In", 0.75, 0.5, 0.1813], ["P", 0.1144, 0.125, 0.136], ["P", 0.3856, 0.375, 0.136], ["P", 0.1144, 0.625, 0.136], ["P", 0.3856, 0.875, 0.136], ["P", 0.6144, 0.125, 0.136], ["P", 0.8856, 0.375, 0.136], ["P", 0.6144, 0.625, 0.136], ["P", 0.8856, 0.875, 0.136], ["Ga", 0.0023, 0.9949, 0.0911], ["In", 0.2462, 0.254, 0.0899], ["Ga", 0.0065, 0.4973, 0.0885], ["In", 0.2532, 0.7449, 0.088], ["Ga", 0.4985, 0.9968, 0.0915], ["In", 0.7496, 0.2505, 0.0929], ["Ga", 0.4985, 0.4977, 0.0915], ["In", 0.7573, 0.7473, 0.0889], ["P", 0.1183, 0.3752, 0.0374], ["P", 0.3781, 0.1185, 0.0476], ["P", 0.1209, 0.8797, 0.0404], ["P", 0.3713, 0.5954, 0.0445], ["P", 0.6155, 0.3708, 0.0467], ["P", 0.8838, 0.1219, 0.0505], ["P", 0.6124, 0.8718, 0.0456], ["P", 0.906, 0.6268, 0.0406], ["Ga", 0.9899, 0.2406, 0.0014], ["In", 0.2163, 0.0414, 0.9949], ["Ga", 0.0393, 0.7455, 0.9904], ["In", 0.29, 0.4328, 0.9822], ["Ga", 0.5087, 0.2293, 0.0049], ["In", 0.74, 0.0194, 0.0037], ["Ga", 0.4978, 0.7234, 0.0096], ["In", 0.7443, 0.5103, 0.0066], ["Ti", 0.3069, 0.6224, 0.8033], ["O", 0.0466, 0.925, 0.6089], ["O", 0.7555, 0.5587, 0.7868], ["O", 0.857, 0.0816, 0.5883], ["O", 0.3537, 0.3687, 0.8717], ["Ti", 0.1579, 0.354, 0.7635], ["O", 0.8172, 0.1406, 0.879], ["O", 0.4907, 0.8386, 0.7145], ["Nd", 0.0295, 0.1193, 0.8213], ["O", 0.9353, 0.7711, 0.9462], ["Nd", 0.0773, 0.8173, 0.8797], ["O", 0.1461, 0.3076, 0.8176], ["Ti", 0.0256, 0.518, 0.8248], ["O", 0.4609, 0.7698, 0.8097], ["O", 0.8391, 0.8254, 0.726], ["O", 0.4685, 0.2226, 0.5459], ["O", 0.9027, 0.5395, 0.6584], ["O", 0.0287, 0.0123, 0.8925], ["O", 0.6589, 0.9813, 0.753], ["O", 0.4875, 0.1017, 0.7915], ["Nd", 0.191, 0.7786, 0.6269], ["Ti", 0.3173, 0.7253, 0.9266], ["Nd", 0.6022, 0.8364, 0.6373], ["Ti", 0.1532, 0.3223, 0.8812], ["O", 0.3384, 0.9577, 0.7548], ["O", 0.5653, 0.6591, 0.5754], ["O", 0.4048, 0.8002, 0.9686], ["O", 0.1136, 0.1661, 0.5729], ["O", 0.567, 0.469, 0.8946], ["O", 0.2616, 0.5824, 0.6222], ["O", 0.4947, 0.6891, 0.8963], ["O", 0.3483, 0.5558, 0.9365], ["O", 0.1074, 0.4187, 0.7053], ["O", 0.0979, 0.4784, 0.8731], ["O", 0.2957, 0.8565, 0.892], ["Ti", 0.9335, 0.549, 0.5996], ["O", 0.7175, 0.6793, 0.8838], ["O", 0.9778, 0.4237, 0.7756], ["Ti", 0.3573, 0.211, 0.9117], ["O", 0.566, 0.9277, 0.8631], ["Ti", 0.8714, 0.1486, 0.6394], ["O", 0.8445, 0.2962, 0.6241], ["O", 0.6936, 0.7584, 0.8094], ["O", 0.8745, 0.8961, 0.4857], ["O", 0.4017, 0.7675, 0.6159], ["O", 0.8738, 0.5165, 0.8527], ["Nd", 0.5071, 0.971, 0.9353], ["O", 0.2081, 0.3219, 0.935], ["O", 0.1759, 0.5321, 0.7903], ["O", 0.3867, 0.4788, 0.5656], ["O", 0.0309, 0.1473, 0.6558], ["Ti", 0.8119, 0.8461, 0.9212], ["O", 0.9166, 0.3909, 0.4807], ["O", 0.0624, 0.0599, 0.4987], ["O", 0.7738, 0.2018, 0.5122], ["O", 0.8839, 0.26, 0.9567], ["O", 0.4448, 0.5288, 0.8183], ["Ti", 0.4073, 0.5174, 0.8803], ["O", 0.2444, 0.7689, 0.7873], ["O", 0.2236, 0.248, 0.5079], ["O", 0.3177, 0.0018, 0.4908], ["O", 0.8571, 0.0572, 0.7837], ["Nd", 0.9487, 0.2593, 0.5429], ["O", 0.1244, 0.1949, 0.7464], ["O", 0.1146, 0.5775, 0.4791], ["O", 0.8148, 0.39, 0.7166], ["O", 0.6903, 0.6462, 0.688], ["O", 0.8282, 0.7776, 0.6367], ["Ti", 0.4706, 0.3706, 0.5326], ["Nd", 0.6438, 0.1105, 0.558], ["Nd", 0.6831, 0.078, 0.8259], ["O", 0.5888, 0.4258, 0.7492], ["Nd", 0.0536, 0.8025, 0.7583], ["O", 0.1658, 0.724, 0.9502], ["O", 0.4945, 0.1072, 0.6984], ["O", 0.5519, 0.9922, 0.5057], ["Nd", 0.312, 0.4297, 0.6777], ["Ti", 0.9611, 0.4752, 0.7165], ["O", 0.3144, 0.3576, 0.7508], ["Ti", 0.8165, 0.6714, 0.8354], ["Ti", 0.3351, 0.7957, 0.7348], ["O", 0.4083, 0.41, 0.4774], ["O", 0.2179, 0.0228, 0.6651], ["O", 0.2867, 0.6349, 0.8628], ["O", 0.6032, 0.1185, 0.9779], ["O", 0.0647, 0.121, 0.9706], ["O", 0.4886, 0.5242, 0.649], ["O", 0.8647, 0.8305, 0.8644], ["O", 0.5998, 0.6206, 0.9819], ["Ti", 0.8131, 0.9863, 0.7331], ["Nd", 0.5826, 0.6535, 0.7542], ["O", 0.7942, 0.0696, 0.6835], ["O", 0.2505, 0.9894, 0.5729], ["Ti", 0.7346, 0.4078, 0.7698], ["Nd", 0.1873, 0.5348, 0.5464], ["Ti", 0.9407, 0.1146, 0.9219], ["O", 0.0236, 0.4358, 0.5764], ["O", 0.619, 0.423, 0.5371], ["Nd", 0.8762, 0.8611, 0.5644], ["O", 0.346, 0.2586, 0.6465], ["Nd", 0.8022, 0.3505, 0.8929], ["Nd", 0.4618, 0.3206, 0.8029], ["O", 0.7808, 0.5299, 0.5837], ["O", 0.9883, 0.6821, 0.8204], ["Ti", 0.6675, 0.5873, 0.5384], ["O", 0.0287, 0.6723, 0.5852], ["O", 0.7804, 0.6979, 0.5239], ["O", 0.4852, 0.1517, 0.8862], ["O", 0.0086, 0.2514, 0.8843], ["Ti", 0.6285, 0.593, 0.9233], ["O", 0.0122, 0.9838, 0.7242], ["O", 0.2772, 0.7262, 0.5269], ["O", 0.7598, 0.5011, 0.941], ["O", 0.4205, 0.3066, 0.9644], ["O", 0.4897, 0.0196, 0.6114], ["Ti", 0.2041, 0.0933, 0.522], ["Ti", 0.4695, 0.1578, 0.6424], ["Ti", 0.1395, 0.0515, 0.6118], ["O", 0.696, 0.3004, 0.8129], ["Nd", 0.6958, 0.4226, 0.6482], ["Ti", 0.5703, 0.7732, 0.8504], ["O", 0.2066, 0.784, 0.7014], ["Ti", 0.4258, 0.601, 0.6054], ["O", 0.6017, 0.607, 0.4828], ["O", 0.2434, 0.1662, 0.8702], ["O", 0.9641, 0.6333, 0.7252], ["O", 0.1216, 0.9425, 0.8178], ["Ti", 0.1107, 0.0882, 0.7023], ["Ti", 0.4953, 0.0063, 0.7406], ["Nd", 0.3311, 0.9758, 0.8304], ["O", 0.3329, 0.078, 0.9463], ["O", 0.8403, 0.9953, 0.947], ["O", 0.67, 0.84, 0.9443], ["O", 0.3764, 0.6348, 0.7427], ["O", 0.6813, 0.9045, 0.5792], ["Nd", 0.4151, 0.8834, 0.5472], ["O", 0.599, 0.242, 0.6293], ["Ti", 0.8382, 0.6985, 0.6849]]}, "structure_after_r2scan": {"lattice_angstrom": [[11.355, 0.0, 0.0], [0.0, 11.355, 0.0], [0.0, 0.0, 31.309]], "sites_fractional": [["Ga", 0.9784, 0.9871, 0.4531], ["In", 0.2869, 0.2947, 0.4509], ["Ga", 0.0025, 0.5, 0.4503], ["In", 0.2265, 0.731, 0.465], ["Ga", 0.4611, 0.0101, 0.4582], ["In", 0.7842, 0.2846, 0.4552], ["Ga", 0.5157, 0.5114, 0.449], ["In", 0.7579, 0.7663, 0.4626], ["P", 0.1187, 0.374, 0.4067], ["P", 0.3886, 0.14, 0.4068], ["P", 0.1136, 0.8672, 0.4127], ["P", 0.3815, 0.6354, 0.4122], ["P", 0.6262, 0.3761, 0.4078], ["P", 0.8831, 0.1289, 0.4085], ["P", 0.6016, 0.8753, 0.4153], ["P", 0.8832, 0.6359, 0.4112], ["Ga", 0.0013, 0.2466, 0.3627], ["In", 0.248, 0.999, 0.3658], ["Ga", 0.0009, 0.7501, 0.3638], ["In", 0.2537, 0.506, 0.3635], ["Ga", 0.5091, 0.2548, 0.3616], ["In", 0.7419, 0.997, 0.3663], ["Ga", 0.5013, 0.7529, 0.3649], ["In", 0.7562, 0.5078, 0.3632], ["P", 0.1144, 0.125, 0.3173], ["P", 0.3856, 0.375, 0.3173], ["P", 0.1144, 0.625, 0.3173], ["P", 0.3856, 0.875, 0.3173], ["P", 0.6144, 0.125, 0.3173], ["P", 0.8856, 0.375, 0.3173], ["P", 0.6144, 0.625, 0.3173], ["P", 0.8856, 0.875, 0.3173], ["Ga", 0.0, 0.0, 0.272], ["In", 0.25, 0.25, 0.272], ["Ga", 0.0, 0.5, 0.272], ["In", 0.25, 0.75, 0.272], ["Ga", 0.5, 0.0, 0.272], ["In", 0.75, 0.25, 0.272], ["Ga", 0.5, 0.5, 0.272], ["In", 0.75, 0.75, 0.272], ["P", 0.1144, 0.375, 0.2267], ["P", 0.3856, 0.125, 0.2267], ["P", 0.1144, 0.875, 0.2267], ["P", 0.3856, 0.625, 0.2267], ["P", 0.6144, 0.375, 0.2267], ["P", 0.8856, 0.125, 0.2267], ["P", 0.6144, 0.875, 0.2267], ["P", 0.8856, 0.625, 0.2267], ["Ga", 0.0, 0.25, 0.1813], ["In", 0.25, 0.0, 0.1813], ["Ga", 0.0, 0.75, 0.1813], ["In", 0.25, 0.5, 0.1813], ["Ga", 0.5, 0.25, 0.1813], ["In", 0.75, 0.0, 0.1813], ["Ga", 0.5, 0.75, 0.1813], ["In", 0.75, 0.5, 0.1813], ["P", 0.1144, 0.125, 0.136], ["P", 0.3856, 0.375, 0.136], ["P", 0.1144, 0.625, 0.136], ["P", 0.3856, 0.875, 0.136], ["P", 0.6144, 0.125, 0.136], ["P", 0.8856, 0.375, 0.136], ["P", 0.6144, 0.625, 0.136], ["P", 0.8856, 0.875, 0.136], ["Ga", 0.9982, 0.9977, 0.0897], ["In", 0.2441, 0.2565, 0.0896], ["Ga", 0.0052, 0.4992, 0.0874], ["In", 0.2527, 0.745, 0.0876], ["Ga", 0.4967, 0.9983, 0.0916], ["In", 0.7502, 0.2496, 0.0914], ["Ga", 0.4977, 0.4977, 0.0902], ["In", 0.7561, 0.748, 0.0888], ["P", 0.1174, 0.3764, 0.0358], ["P", 0.3758, 0.1204, 0.0475], ["P", 0.1209, 0.8813, 0.0397], ["P", 0.3699, 0.5962, 0.0423], ["P", 0.6141, 0.3701, 0.0442], ["P", 0.8773, 0.1186, 0.0461], ["P", 0.6079, 0.8709, 0.0469], ["P", 0.9054, 0.6312, 0.039], ["Ga", 0.9905, 0.2407, 0.9993], ["In", 0.2125, 0.0476, 0.9952], ["Ga", 0.0397, 0.7523, 0.988], ["In", 0.2874, 0.436, 0.9786], ["Ga", 0.5041, 0.2277, 0.0025], ["In", 0.7281, 0.011, 0.9994], ["Ga", 0.4942, 0.7292, 0.0079], ["In", 0.7429, 0.5139, 0.0052], ["Ti", 0.3097, 0.632, 0.8009], ["O", 0.0254, 0.9438, 0.606], ["O", 0.7366, 0.5376, 0.7749], ["O", 0.8325, 0.1059, 0.5904], ["O", 0.3575, 0.3719, 0.8681], ["Ti", 0.1522, 0.3676, 0.759], ["O", 0.8006, 0.1715, 0.8802], ["O", 0.4898, 0.8487, 0.7118], ["Nd", 0.0318, 0.1279, 0.815], ["O", 0.9355, 0.7855, 0.9446], ["Nd", 0.079, 0.8443, 0.8778], ["O", 0.1669, 0.3076, 0.8122], ["Ti", 0.0259, 0.5388, 0.8198], ["O", 0.4616, 0.7707, 0.8055], ["O", 0.8367, 0.8414, 0.7254], ["O", 0.4784, 0.2444, 0.5672], ["O", 0.8882, 0.5529, 0.6593], ["O", 0.0187, 0.0318, 0.8853], ["O", 0.6517, 0.9893, 0.7584], ["O", 0.4707, 0.1117, 0.791], ["Nd", 0.1798, 0.8113, 0.6254], ["Ti", 0.3137, 0.7279, 0.9227], ["Nd", 0.5788, 0.8371, 0.6382], ["Ti", 0.1558, 0.3267, 0.8748], ["O", 0.3383, 0.9614, 0.7535], ["O", 0.5327, 0.7, 0.5661], ["O", 0.4029, 0.8018, 0.9651], ["O", 0.0886, 0.181, 0.5662], ["O", 0.5719, 0.4801, 0.8916], ["O", 0.2489, 0.6107, 0.6233], ["O", 0.5006, 0.6979, 0.8929], ["O", 0.348, 0.5595, 0.9322], ["O", 0.1048, 0.445, 0.7027], ["O", 0.0891, 0.4807, 0.8669], ["O", 0.2981, 0.863, 0.8882], ["Ti", 0.9063, 0.5959, 0.602], ["O", 0.7267, 0.7079, 0.8898], ["O", 0.9826, 0.4353, 0.7742], ["Ti", 0.3515, 0.2085, 0.9107], ["O", 0.5684, 0.9339, 0.8598], ["Ti", 0.8181, 0.1796, 0.6403], ["O", 0.8371, 0.3278, 0.6204], ["O", 0.6956, 0.7441, 0.8088], ["O", 0.8756, 0.9026, 0.4868], ["O", 0.3856, 0.7928, 0.6165], ["O", 0.8685, 0.544, 0.8479], ["Nd", 0.4964, 0.9709, 0.9304], ["O", 0.2075, 0.3267, 0.9292], ["O", 0.1767, 0.5436, 0.7883], ["O", 0.3517, 0.4938, 0.5636], ["O", 0.9949, 0.1608, 0.6522], ["Ti", 0.8093, 0.8567, 0.9209], ["O", 0.9157, 0.3959, 0.483], ["O", 0.0723, 0.0702, 0.4902], ["O", 0.7573, 0.222, 0.5153], ["O", 0.8952, 0.2767, 0.9524], ["O", 0.4446, 0.53, 0.8134], ["Ti", 0.414, 0.519, 0.8763], ["O", 0.2447, 0.7749, 0.7831], ["O", 0.2633, 0.2378, 0.5121], ["O", 0.3135, 0.9922, 0.4903], ["O", 0.8472, 0.0801, 0.7883], ["Nd", 0.9195, 0.2909, 0.5519], ["O", 0.1014, 0.2176, 0.741], ["O", 0.1172, 0.5823, 0.4806], ["O", 0.8123, 0.3869, 0.7105], ["O", 0.6782, 0.6713, 0.6864], ["O", 0.8443, 0.7692, 0.6339], ["Ti", 0.4512, 0.3789, 0.5404], ["Nd", 0.6366, 0.1112, 0.5582], ["Nd", 0.6673, 0.1033, 0.8261], ["O", 0.5681, 0.4383, 0.7279], ["Nd", 0.0551, 0.8161, 0.7562], ["O", 0.162, 0.7334, 0.9451], ["O", 0.4925, 0.1088, 0.696], ["O", 0.5445, 0.0005, 0.5073], ["Nd", 0.327, 0.4699, 0.6816], ["Ti", 0.954, 0.4864, 0.7149], ["O", 0.3078, 0.3687, 0.745], ["Ti", 0.825, 0.7011, 0.84], ["Ti", 0.3327, 0.8048, 0.731], ["O", 0.4241, 0.4, 0.48], ["O", 0.1886, 0.0493, 0.6627], ["O", 0.2923, 0.6406, 0.8598], ["O", 0.5892, 0.1109, 0.9753], ["O", 0.0646, 0.1244, 0.9675], ["O", 0.4859, 0.5583, 0.6406], ["O", 0.8667, 0.8513, 0.8635], ["O", 0.6, 0.6289, 0.9796], ["Ti", 0.808, 0.0024, 0.7378], ["Nd", 0.578, 0.6523, 0.7517], ["O", 0.7889, 0.0908, 0.6916], ["O", 0.2332, 0.0031, 0.5739], ["Ti", 0.702, 0.3991, 0.7561], ["Nd", 0.1578, 0.567, 0.5521], ["Ti", 0.9304, 0.1301, 0.9173], ["O", 0.9857, 0.4785, 0.5753], ["O", 0.5879, 0.4543, 0.5473], ["Nd", 0.8647, 0.8781, 0.5651], ["O", 0.3906, 0.3016, 0.651], ["Nd", 0.8256, 0.3736, 0.8908], ["Nd", 0.4364, 0.3184, 0.7986], ["O", 0.7498, 0.5648, 0.5895], ["O", 0.9969, 0.7071, 0.8206], ["Ti", 0.6494, 0.6114, 0.5404], ["O", 0.0234, 0.7033, 0.5848], ["O", 0.7742, 0.7137, 0.5273], ["O", 0.4783, 0.1463, 0.8847], ["O", 0.0073, 0.2626, 0.8756], ["Ti", 0.6319, 0.6025, 0.9222], ["O", 0.0018, 0.9996, 0.73], ["O", 0.2683, 0.7409, 0.5312], ["O", 0.7627, 0.5104, 0.9391], ["O", 0.4151, 0.3058, 0.9621], ["O", 0.4821, 0.0337, 0.6107], ["Ti", 0.2015, 0.0938, 0.521], ["Ti", 0.4846, 0.1766, 0.6409], ["Ti", 0.1073, 0.0759, 0.6093], ["O", 0.6482, 0.299, 0.8006], ["Nd", 0.6855, 0.4461, 0.6489], ["Ti", 0.5687, 0.7798, 0.8469], ["O", 0.199, 0.803, 0.6989], ["Ti", 0.4033, 0.6246, 0.5993], ["O", 0.6148, 0.6054, 0.4813], ["O", 0.243, 0.1666, 0.8666], ["O", 0.9557, 0.6454, 0.7265], ["O", 0.125, 0.9509, 0.8148], ["Ti", 0.0771, 0.1086, 0.6985], ["Ti", 0.4937, 0.0139, 0.74], ["Nd", 0.3282, 0.9854, 0.8279], ["O", 0.3257, 0.0777, 0.9448], ["O", 0.8419, 0.0091, 0.943], ["O", 0.6711, 0.8683, 0.9491], ["O", 0.3732, 0.6397, 0.7365], ["O", 0.6772, 0.9162, 0.5843], ["Nd", 0.4054, 0.8998, 0.5503], ["O", 0.6418, 0.2258, 0.6366], ["Ti", 0.8326, 0.7132, 0.6868]]}, "definitions": "The barrier for holes is the channel's valence edge less the insulator's, and that for electrons is the insulator's conduction edge less the channel's. By our own rule, the glass's valence edge passes over one filled level for every 20 anions, which in oxides usually puts it 0.2 to 0.7 eV under the highest, and with nitrogen can put it further. Its conduction edge passes over up to as many empty levels that are spread over fewer than ten atoms.", "run_times": ["r²SCAN and HSE06 on the channel's crystal in our DFT code (8 atoms): 85 s on 16 vCPUs (Intel Xeon).", "melt, quench and vibrations of the glass with PET-MAD, 6 runs (98 atoms): 1,600 to 2,170 s each on 4 vCPUs (AMD EPYC).", "r²SCAN relaxation of the glass in our DFT code, 6 runs (98 atoms): 562 to 1,121 s each on 16 vCPUs (Intel Xeon).", "levels of the glass in our DFT code, once with HSE06 and twice with dielectric-dependent PBE0, 6 runs (98 atoms): 408 to 662 s each on 16 vCPUs (Intel Xeon).", "melt and quench of the insulator on the channel with PET-MAD, 10 runs (226 atoms): 522 to 1,366 s each on 16 vCPUs (AMD EPYC, Intel Xeon).", "r²SCAN relaxation of the stack in our DFT code, 10 runs (226 atoms): 330 to 969 s each on 16 vCPUs (AMD EPYC, Intel Xeon)."]}